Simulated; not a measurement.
{"formula": "MnS", "space_group": "F-43m", "property": "the optical frequencies, with the atoms that move in each", "method": {"name": "lattice dynamics at Γ, starting from the crystal as relaxed in PBE+D3", "program": "our DFT code", "run_in": "PBE+D3", "as_run": ["Our DFT code calculated the vibrations at Γ by perturbation theory in PBE+D3, for the relaxed crystal, in its magnetic order and averaged over that order's domains."], "in_general": "The harmonic frequencies at the zone centre of the primitive cell are calculated in the ground state's own method and magnetic order, for a metal or an insulator. They leave out the longitudinal shift, anharmonicity and the rest of the zone, so they can't show that a crystal is stable. Against 15 or more crystals' measurements, r²SCAN's and HSE06's highest frequency was typically 2 or 3% off, more if soft. Our DFT code gives the force constants, or VASP the forces on displaced atoms, from which our own scripts take them. The scripts impose the crystal's symmetry and the acoustic sum rule, and find the modes."}, "notes": ["Our DFT code calculated the vibrations at Γ by perturbation theory in PBE+D3, for the relaxed crystal, in its magnetic order and averaged over that order's domains."], "caution": "Some of these results are doubtful; see the notes after them.", "structure": {"cell": {"a": 5.374}, "sites": [["Mn", "4a", 0, 0, 0], ["S", "4c", 0.25, 0.25, 0.25]], "relaxed_in": "PBE+D3", "starting_structure": "a measured one from the Crystallography Open Database"}, "values": {"lowest_optical_vibration_at_Γ_in_cm⁻¹": 310, "highest_vibration_at_Γ_without_the_longitudinal_shift_in_cm⁻¹": 310}, "notes_on_the_results": {"notes": ["Optical vibrations at Γ in cm⁻¹: 310 (×3). Its kinetic energy is 63% S and 37% Mn. In a polar crystal these are the transverse frequencies.", "Each element's frequency in cm⁻¹, if one of its atoms moved in every primitive cell, all in step, with the other atoms held, as a root mean square over sites and directions: Mn 188 and S 246. That leaves out the forces between an atom and its own copies, the nearest 3.8 Å away, so an atom that moved alone could be far faster. The root mean square of all the frequencies at Γ, with the three acoustic ones as zero, is 219 cm⁻¹."], "on_the_method": {"caveats": ["D3's coefficients change steeply with this crystal's size, which may have given it a false cell, energy, modulus or magnetic order."]}}, "run_times": {"this_calculation": ["Our DFT code, PBE+D3 DFPT Γ-point phonons with their ground state (8 atoms, 147 k-points, spin-polarised): 73 s on 16 vCPUs (Intel Xeon)."]}}